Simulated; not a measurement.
{"formula": "ZrPt3", "space_group": "P6_3/mmc", "property": "electric field gradients and quadrupole couplings", "method": {"name": "r²SCAN", "program": "dft", "known_error": "These runs use's own PAW data, which differ from the ground state's."}, "notes": ["The gradients are for atoms at rest. Vzz is the tensor's principal value of largest size. A coupling is the size of eQVzz/h, for the isotope's tabulated quadrupole moment Q (Stone, IAEA, INDC(NDS)-0833, 2021).", "Spin–orbit coupling is left out, which can move the gradients at and beside Pt. In our tests it moved some heavy elements' by next to nothing, and Bi's in Bi₂Se₃ by over half.", "We haven't compared a gradient at Pt with measurement, so the known error doesn't cover it.", "The remaining notes are on the crystal's structure and ground state.", "A crystal with this formula and space group has been made, but this one began from another, predicted structure, and needn't have the same arrangement of atoms."], "caution": "Some of these results are doubtful; see the notes after them.", "structure": {"cell": {"a": 5.688, "c": 4.653}, "sites": [["Zr", "2c", "1/3", "2/3", 0.25], ["Pt", "6h", 0.8359, 0.6718, 0.25]], "relaxed_in": "r²SCAN", "starting_structure": "a calculated one from the Open Quantum Materials Database"}, "values": {"sites": {"Zr": {"Vzz_1e21_V_per_m2": -3.16, "asymmetry": 0.0, "isotope": "91Zr", "quadrupole_coupling_size_MHz": 13.5, "highest_NQR_line_MHz": 4.04}, "Pt": {"Vzz_1e21_V_per_m2": 13.4, "asymmetry": 0.49, "Vzz_axis": "at right angles to c (towards a neighbouring Zr)"}}}, "ground_state": {"method": "r²SCAN", "program": "dft", "energy_above_hull_meV_per_atom": 21, "magnetic_order": "none"}, "notes_on_the_results": {"notes": ["By Löwdin's projections in the DFT code, Pt's d orbitals hold 8.98 electrons, and dxy + dx²−y² − (dxz + dyz)/2 − dz² is 0.00, with z along the axis of Vzz. These counts move charge from anions to cations, so they compare only between sites with like neighbours, and to about 0.03 electron. A positive imbalance makes Vzz more positive, but uneven p orbitals, which aren't counted, often outweigh it.", "The gradient at Pt is what is left of large parts that cancel.", "At Zr, a coarser mesh of k-points may change the gradient by up to a quarter, or by 0.04 × 10²¹ V/m² where it is small.", "The remaining notes are on the crystal's structure and ground state.", "The crystal lies 21 meV per atom above another structure of this formula, one from the Materials Project in space group P6_3/mmc too but with its atoms arranged differently."]}, "run_times": {"this_property": ["r²SCAN single point with electric field gradients (8 atoms, 4,050 k-points): 39 s on 4 vCPUs (Intel Xeon).", "r²SCAN single point with electric field gradients on a coarser k-mesh as a check (8 atoms, 1,694 k-points): 70 s on 4 vCPUs (Intel Xeon).", "r²SCAN single point (8 atoms, 891 k-points): 14 s on 4 vCPUs (Intel Xeon).", "Together these used 8.2 vCPU-minutes."]}}